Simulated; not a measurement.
{"formula": "Tl2CoCl2F2", "space_group": "C2/m", "property": "band gap", "method": {"name": "HSE06, without phonons or spin–orbit coupling, but for the values that name the coupling", "program": "dft", "known_error": "In our tests on 44 magnetic insulators of 3d metals, HSE06 missed the measured gap, mostly an edge of absorption, by 0.7 eV on average, and was usually too wide."}, "notes": ["Whether the gap is direct is judged in the zone of the magnetic cell, which is twice as large as the crystal's primitive cell and folds its bands.", "Excitations within a partly filled d shell can absorb light far below this gap.", "That is with the moments along c, and is only an estimate, since a magnet's band edges may be other states in the two methods.", "The remaining notes are on the crystal's structure and ground state.", "r²SCAN+U+rVV10 can choose the wrong magnetic order, or give one to a crystal that really has none."], "structure": {"cell": {"a": 12.282, "b": 3.704, "c": 7.574, "beta": 120.29}, "sites": [["Tl", "4i", 0.1734, 0, 0.7101], ["Co", "2a", 0, 0, 0], ["Cl", "4i", 0.4498, 0, 0.7482], ["F", "4i", 0.1755, 0, 0.0575]], "relaxed_in": "r²SCAN+U+rVV10 (U = 2.3 eV on Co)", "starting_structure": "a calculated one from the Alexandria database"}, "values": {"band_gap_eV": 4.22, "gap_type": "indirect", "least_direct_gap_eV": 4.36, "band_gap_with_spin_orbit_eV": 4.19, "sizes_of_the_largest_moments_within_atomic_spheres_μB": {"Co": 2.57}}, "ground_state": {"method": "r²SCAN+U+rVV10", "program": "dft", "energy_above_hull_meV_per_atom": 43, "band_gap_eV": 3.25, "band_gap_with_spin_orbit_eV": 3.22, "magnetic_order": "antiferromagnetic"}, "notes_on_the_results": {"notes": ["The gap with spin–orbit coupling is HSE06's, less the 0.03 eV that the coupling takes from the gap in r²SCAN+U+rVV10 on this structure."]}, "run_times": {"this_property": ["HSE06 single point with band energies (14 atoms, 25 k-points, bands at 7 k-points, spin-polarised): 34 s on 16 vCPUs (AMD EPYC)."]}}